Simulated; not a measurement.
{"formula": "Na3CuF7", "space_group": "Cm", "property": "relaxed structure and formation energy", "method": {"name": "r²SCAN", "program": "dft", "known_error": "On oxides and halides in our tests, it missed measured formation enthalpies by 0.07 eV per atom and volumes by 1% on average. Its competing phases and elements may have used any of our builds. Put on one zero, their energies agreed within 0.13 meV per atom in nine of ten, but about one magnetic run in fifty ended in another state."}, "notes": ["A learned potential took the relaxation's first steps, and DFT finished it. No distortion of lower symmetry was looked for, except any that an order of spins or orbitals brings, so the crystal may be unstable against one.", "The hull is built from a list of measured and predicted phases of these elements, in the same method. Most of those were relaxed by a learned potential and then loosely by DFT, which in a few left the potential's cell as it was.", "In our tests the cohesive energies of 22 transition metals missed by 0.4 eV per atom on average, and a compound carries its elements' errors in proportion.", "A label such as Na1 counts that element's sites, in the structure's order.", "The formation energy is relative to bcc Na, fcc Cu and F₂ molecules.", "Our list of phases has no other structure of this formula, so none was compared.", "Its gap is called direct or indirect in the zone of the magnetic cell, which is twice as large as the crystal's primitive cell and folds its bands.", "r²SCAN can choose the wrong magnetic order, or give one to a crystal that really has none."], "caution": "Some of these results are doubtful; see the notes after them.", "structure": {"cell": {"a": 7.11, "b": 7.878, "c": 5.564, "beta": 117.31}, "sites": [["Na", "2a", 0, 0, 0], ["Na", "4b", 0.0006, 0.2872, 0.5286], ["Cu", "2a", 0.5021, 0, 0.0319], ["F", "2a", 0.3441, 0, 0.2273], ["F", "2a", 0.6573, 0, 0.8337], ["F", "2a", 0.9961, 0, 0.5604], ["F", "4b", 0.1717, 0.3275, 0.2646], ["F", "4b", 0.3314, 0.173, 0.7999]], "relaxed_in": "r²SCAN", "before_relaxation": {"source": "a calculated one from the Alexandria database", "space_group": "Cm", "cell": {"a": 7.62, "b": 7.572, "c": 5.773, "beta": 117.34}, "sites": [["Na", "2a", 0, 0, 0], ["Na", "4b", 0.0032, 0.2795, 0.5284], ["Cu", "2a", 0.4989, 0, 0.0267], ["F", "2a", 0.3412, 0, 0.2149], ["F", "2a", 0.6619, 0, 0.8472], ["F", "2a", 0.9874, 0, 0.6057], ["F", "4b", 0.1456, 0.3184, 0.2488], ["F", "4b", 0.3512, 0.1777, 0.7999]]}}, "values": {"formation_energy_eV_per_atom": -2.233, "energy_above_hull_meV_per_atom": 73, "cohesive_energy_eV_per_atom": 3.44, "band_gap_eV": 0.35, "gap_is_direct": false, "least_direct_gap_eV": 0.36, "density_g_per_cm3": 3.18, "volume_Å3_per_atom": 12.59, "magnetic_order": "antiferromagnetic", "kind_of_order_is_decided_in_this_method": true, "net_moment_μB_per_formula_unit": 0.0, "dimensions_of_bonding": 3, "is_polar": true, "nearest_neighbours_Å": {"Cu–F": 1.88, "Na–F": 2.17}, "neighbours": {"Na1": "7 F (3 at 2.17 to 2.43 and 4 at 2.84 to 2.94 Å) [1 more F at 3.13 Å]", "Na2": "7 F at 2.27 to 2.34 Å", "Cu": "6 F (3 at 1.88 and 3 at 1.89 Å) [CuF₆ octahedron]", "F1 and F2": "1 Cu at 1.88 to 1.89 Å and 3 Na at 2.17 to 2.28 Å", "F3": "3 Na (2 at 2.27 and 1 at 2.43 Å)", "F4 and F5": "1 Cu at 1.88 to 1.89 Å and 3 Na (2 at 2.30 to 2.34 and 1 at 2.84 to 2.94 Å)"}, "shortest_distances_of_other_pairs_Å": {"Na–Cu": 3.24, "Na–Na": 3.35}, "lowest_mixture_of_other_formulas": [{"formula": "Na3CuF6", "space_group": "P2_1/c", "share_of_atoms": 0.909, "formation_energy_eV_per_atom": -2.532, "structure_is_from": "the Materials Project"}, {"formula": "F2", "space_group": "C2/c", "share_of_atoms": 0.091, "formation_energy_eV_per_atom": -0.048, "structure_is_from": "the Materials Project"}], "energy_above_that_mixture_meV_per_atom": 73}, "notes_on_the_results": {"notes": ["Through its 7 F, each Na shares edges with 6 Na and 2 Cu, and corners with 2 Na and 2 Cu. Through its 6 F, Cu shares edges with 6 Na, and corners with 6 Na.", "Without a U, the gap in r²SCAN of a compound with moments on an open d shell can be several times too narrow."]}, "run_times": {"relaxation_and_ground_state": ["The learned potential PET-MAD, first guess at the structure, which DFT may not use (11 atoms): 7 s on 4 vCPUs (AMD EPYC).", "r²SCAN single point, 8 runs (11 atoms): from 19 s (144 k-points, light settings) to 47 s (160 k-points, spin-polarised, light settings) on 4 vCPUs (Intel Xeon), summing to 4.2 min.", "r²SCAN single point, 16 runs (spin-polarised): from 6 s (22 atoms, 72 k-points, light settings) to 68 s (22 atoms, 320 k-points) on 16 vCPUs, summing to 6.0 min.", "r²SCAN relaxation, 3 runs (spin-polarised): from 13 s (11 atoms, 144 k-points, 2 steps) to 98 s (11 atoms, 294 k-points, 17 steps) on 16 vCPUs (Intel Xeon), summing to 2.8 min.", "r²SCAN single point with band energies, 2 runs (22 atoms, 144 k-points, spin-polarised): 49 s (bands at 19 k-points) and 68 s (bands at 151 k-points) on 16 vCPUs (Intel Xeon).", "Together these used 3.2 vCPU-hours."]}}